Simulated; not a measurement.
{"formula": "Cs2Mo5O16", "space_group": "C2/c", "property": "refractive index and optical absorption", "method": {"name": "r²SCAN by independent particles, moved to HSE06's gap, without excitons, local fields, phonons or spin–orbit coupling", "program": "dft", "known_error": "In our tests on 54 crystals with direct gaps over 1.2 eV, it missed the refractive index measured below the gap by 3% on average, while Abbe numbers were about a quarter too high, and absorption near the edge was often only half the measured."}, "notes": ["The onsets share the error of HSE06's gap. In our tests on 35 oxides of early transition metals to which it gave over 4 eV, HSE06's gap was always wider than the measured one, mostly an edge of absorption, by 1.0 eV on average.", "Coordinates of k are in the reciprocal axes of the conventional cell.", "The remaining notes are on the crystal's structure and ground state.", "In a wide-gap oxide of Ti, V, Nb, Ta, Mo or W, the gap in r²SCAN is typically 0 to 15% below the measured edge of absorption, by our tests."], "structure": {"cell": {"a": 21.689, "b": 5.542, "c": 14.365, "beta": 122.17}, "sites": [["Cs", "8f", 0.2206, 0.1593, 0.3351], ["Mo", "4e", 0, 0.1373, 0.25], ["Mo", "8f", 0.062, 0.3303, 0.6086], ["Mo", "8f", 0.1083, 0.2154, 0.9642], ["O", "8f", 0.0096, 0.1802, 0.6598], ["O", "8f", 0.0287, 0.3271, 0.1857], ["O", "8f", 0.0565, 0.3935, 0.02], ["O", "8f", 0.071, 0.1046, 0.5351], ["O", "8f", 0.0964, 0.0357, 0.3653], ["O", "8f", 0.1341, 0.4515, 0.9171], ["O", "8f", 0.149, 0.3639, 0.7199], ["O", "8f", 0.1884, 0.146, 0.0852]], "relaxed_in": "r²SCAN", "starting_structure": "a measured one from the Crystallography Open Database"}, "values": {"refractive_index_at_long_wavelengths": 2.06, "electronic_permittivity": 4.24, "refractive_index_at_589_nm": 2.12, "refractive_index_at_589_nm_by_polarisation": {"along b": 2.1, "at 6° from a": 2.12, "nearly perpendicular to the ab plane": 2.15}, "birefringence_at_long_wavelengths": 0.049, "birefringence_at_589_nm": 0.053, "abbe_number": 24, "onset_of_direct_absorption_at_1_per_μm_eV": 4.62, "onset_above_band_gap_eV": 0.24, "onset_of_direct_absorption_at_10_per_μm_eV": 4.96, "direct_absorption_at_589_nm_per_μm": 0, "efficiency_of_an_ideal_solar_cell_0.5_μm_thick_by_direct_absorption_percent": 0.0}, "ground_state": {"method": "r²SCAN", "program": "dft", "energy_above_hull_meV_per_atom": 0, "magnetic_order": "none"}, "notes_on_the_results": {"notes": ["Every transition is moved up by 1.06 eV, which makes the least direct gap 4.40 eV, as in HSE06. That is also its band gap, to within 0.02 eV.", "The transition across r²SCAN's least direct gap, at a point near k = (0.44, 0, 0), is forbidden or nearly so: its Kane energy 2|p|²/m is under 0.01 eV. The first transition at that point whose mean Kane energy is 1 eV or more lies 0.71 eV higher.", "The polarisations' onsets lie close together: their spread, from where one reaches 1 per μm to where all do, is 0.04 eV.", "Up to 11 eV, the mean ε₂, smoothed by 0.1 eV, has peaks of 7.3 at 5.8 eV and 4.5 at 9.6 eV."]}, "run_times": {"this_property": ["HSE06 single point with band energies (46 atoms, 12 k-points, bands at 5 k-points): 49 s on 32 vCPUs (AMD EPYC).", "r²SCAN single point with independent-particle optics (46 atoms, 24 k-points, 384 bands, k·p interpolation between the k-points): 82 s on 16 vCPUs (AMD EPYC).", "r²SCAN single point with independent-particle optics (46 atoms, 24 k-points, 1 k-point for the optics, 125 empty bands): 45 s on 16 vCPUs (AMD EPYC).", "Together these used 60 vCPU-minutes."]}}